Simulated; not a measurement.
{"formula": "BaF2", "space_group": "Fm-3m", "property": "the electronic permittivity and Born charges in a chosen functional, on the same structure", "method": {"name": "the electrons' response, starting from the crystal as relaxed in r²SCAN", "program": "our DFT code", "settings": {"functional": "pbesol"}, "run_in": "PBEsol", "as_run": ["Our DFT code calculated the response to a field by perturbation theory in PBEsol, on the structure from r²SCAN."], "by_quantity": ["birefringence: PBEsol, on the structure from r²SCAN, of the electrons alone, at long wavelengths; in size", "electronic permittivity: PBEsol, on the structure from r²SCAN", "refractive index: PBEsol, on the structure from r²SCAN, of the electrons alone, at long wavelengths"], "in_general": "Perturbation theory in the chosen functional, with no U, gives the electrons' response to a uniform field, with local fields and exchange and correlation. The structure and magnetic order stay the ground state's, so a difference between functionals is the electrons' alone. Against about 20 crystals' measurements, the mean permittivity in PBEsol was typically 10% high, in r²SCAN 4% high and in HSE06 2% off, more at narrow gaps. Our DFT code, or in a repeat VASP, gives the permittivity and the Born charges, and our own scripts impose the crystal's symmetry and the charges' sum rule, and take square roots for the indices."}, "notes": ["Our DFT code calculated the response to a field by perturbation theory in PBEsol, on the structure from r²SCAN."], "values": {"electronic_permittivity_in_PBEsol": 2.39, "refractive_index_in_PBEsol": 1.546, "birefringence_in_PBEsol": 0}, "structure": {"cell": {"a": 6.195}, "sites": [["Ba", "4a", 0, 0, 0], ["F", "8c", 0.25, 0.25, 0.25]], "relaxed_in": "r²SCAN", "starting_structure": "a measured one from the Crystallography Open Database"}, "notes_on_the_results": {"notes": ["Electronic permittivity ε∞, with the ions held: 2.39. Well below the gap and above the vibrations, the mean gives a refractive index of 1.546.", "Born charges in e, as means over directions: Ba +2.60, F −1.30."]}, "run_times": {"this_calculation": ["Our DFT code, PBEsol single point (3 atoms, 6×6×6 k-mesh): 1 s on 4 vCPUs (AMD EPYC).", "Our DFT code, PBEsol DFPT permittivity and Born charges with their ground state (3 atoms, 6×6×6 k-mesh): 3 s on 4 vCPUs (AMD EPYC).", "Together these used 16 vCPU-seconds."]}}